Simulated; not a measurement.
{"formula": "TaTeO5", "space_group": "P1", "property": "Raman spectrum", "method": {"name": "harmonic modes at Γ, from force constants, Born charges and Raman tensors by perturbation theory in r²SCAN, with Placzek's formula for a powder's areas at 532 nm and 300 K, off resonance", "program": "The DFT code, with our own scripts for the modes, their symmetries and their areas", "known_error": "In our tests on 40 insulators, half of 110 measured Raman lines were met within 1.4%, and nine in ten within 7%; the line of largest area was the one that is measured strongest in 8 of 10 crystals (whose spectra we took from memory), and no efficiency was set against a measured one."}, "notes": ["Strongest means of largest area. Widths aren't calculated, and a narrow line may stand taller.", "Only a few kinds of bond are examined in naming a mode's motion, so it may also stretch others.", "Stability away from Γ wasn't calculated.", "The values leave out spin–orbit coupling.", "The remaining notes are on the crystal's structure and ground state.", "The gap in r²SCAN is typically 20 to 30% too narrow, by our tests."], "caution": "Some of these results are doubtful; see the notes after them.", "structure": {"cell": {"a": 4.83, "b": 5.51, "c": 7.335, "alpha": 69.7, "beta": 73.77, "gamma": 76.38}, "sites": [["Ta", "1a", 0, 0, 0], ["Ta", "1a", 0.0314, 1.002, 0.5026], ["Te", "1a", 0.4866, 0.5218, 0.7205], ["Te", "1a", 0.5301, 0.506, 0.2197], ["O", "1a", 0.1669, 0.6626, 0.1496], ["O", "1a", 0.1944, 0.8272, 0.7694], ["O", "1a", 0.206, 0.2958, 0.8259], ["O", "1a", 0.3372, 0.2081, 0.3904], ["O", "1a", 0.3469, 0.6736, 0.4727], ["O", "1a", 0.6279, 0.3913, 0.9635], ["O", "1a", 0.6537, 0.8955, 0.0303], ["O", "1a", 0.7609, 0.7517, 0.6135], ["O", "1a", 0.7664, 0.2618, 0.6134], ["O", "1a", 0.9585, 0.0853, 0.2426]], "relaxed_in": "r²SCAN", "starting_structure": "a calculated one from the Alexandria database"}, "values": {"lines_allowed_by_symmetry": 39, "strongest_line_cm-1": 799, "strongest_line_percent_of_area": 16, "strongest_line_efficiency_1e-9_per_cm_per_sr": 450, "total_efficiency_1e-9_per_cm_per_sr": 2900, "lines": [{"frequency_cm-1": 103, "symmetry": "A", "area_percent_of_strongest": 45, "kinetic_energy_and_motion": "Ta 45%, Te 39%, O 16%"}, {"frequency_cm-1": 108, "symmetry": "A", "area_percent_of_strongest": 16, "kinetic_energy_and_motion": "Te 45%, Ta 42%"}, {"frequency_cm-1": 128, "symmetry": "A", "area_percent_of_strongest": 14, "kinetic_energy_and_motion": "O 61%, Te 19%, Ta 19%"}, {"frequency_cm-1": 136, "symmetry": "A", "area_percent_of_strongest": 28, "kinetic_energy_and_motion": "O 58%, Ta 34%"}, {"frequency_cm-1": 143, "symmetry": "A", "area_percent_of_strongest": 13, "kinetic_energy_and_motion": "Te 56%, O 36%"}, {"frequency_cm-1": 167, "symmetry": "A", "area_percent_of_strongest": 24, "kinetic_energy_and_motion": "O 52%, Ta 31%, Te 17%"}, {"frequency_cm-1": 180, "symmetry": "A", "area_percent_of_strongest": 10, "kinetic_energy_and_motion": "O 66%, Ta 25%"}, {"frequency_cm-1": 193, "symmetry": "A", "area_percent_of_strongest": 17, "kinetic_energy_and_motion": "O 44%, Ta 38%, Te 18%"}, {"frequency_cm-1": 201, "symmetry": "A", "area_percent_of_strongest": 6, "kinetic_energy_and_motion": "O 58%, Ta 21%, Te 21%"}, {"frequency_cm-1": 207, "symmetry": "A", "area_percent_of_strongest": 6, "kinetic_energy_and_motion": "O 68%, Ta 18%"}, {"frequency_cm-1": 222, "symmetry": "A", "area_percent_of_strongest": 10, "kinetic_energy_and_motion": "O 73%, Ta 18%"}, {"frequency_cm-1": 234, "symmetry": "A", "area_percent_of_strongest": 6, "kinetic_energy_and_motion": "O 80%, Ta 17%"}, {"frequency_cm-1": 247, "symmetry": "A", "area_percent_of_strongest": 17, "kinetic_energy_and_motion": "O 58%, Ta 31%"}, {"frequency_cm-1": 266, "symmetry": "A", "area_percent_of_strongest": 11, "kinetic_energy_and_motion": "O 97%"}, {"frequency_cm-1": 277, "symmetry": "A", "area_percent_of_strongest": 5, "kinetic_energy_and_motion": "O 58%, Te 37%"}, {"frequency_cm-1": 282, "symmetry": "A", "area_percent_of_strongest": 8, "kinetic_energy_and_motion": "O 52%, Te 32%, Ta 16%"}, {"frequency_cm-1": 295, "symmetry": "A", "area_percent_of_strongest": 9, "kinetic_energy_and_motion": "O 75%, Ta 23%"}, {"frequency_cm-1": 302, "symmetry": "A", "area_percent_of_strongest": 12, "kinetic_energy_and_motion": "Te 48%, O 35%, Ta 17%"}, {"frequency_cm-1": 324, "symmetry": "A", "area_percent_of_strongest": 10, "kinetic_energy_and_motion": "O 82%"}, {"frequency_cm-1": 340, "symmetry": "A", "area_percent_of_strongest": 5, "kinetic_energy_and_motion": "O 72%, Te 24%"}, {"frequency_cm-1": 360, "symmetry": "A", "area_percent_of_strongest": 5, "kinetic_energy_and_motion": "O 78%, Te 18%"}, {"frequency_cm-1": 375, "symmetry": "A", "area_percent_of_strongest": 15, "kinetic_energy_and_motion": "O 95%"}, {"frequency_cm-1": 379, "symmetry": "A", "area_percent_of_strongest": 14, "kinetic_energy_and_motion": "O 91%"}, {"frequency_cm-1": 400, "symmetry": "A", "area_percent_of_strongest": 26, "kinetic_energy_and_motion": "O 90%"}, {"frequency_cm-1": 430, "symmetry": "A", "area_percent_of_strongest": 11, "kinetic_energy_and_motion": "O 93%"}, {"frequency_cm-1": 435, "symmetry": "A", "area_percent_of_strongest": 10, "kinetic_energy_and_motion": "O 93%"}, {"frequency_cm-1": 446, "symmetry": "A", "area_percent_of_strongest": 27, "kinetic_energy_and_motion": "O 88%"}, {"frequency_cm-1": 458, "symmetry": "A", "area_percent_of_strongest": 14, "kinetic_energy_and_motion": "O 88%"}, {"frequency_cm-1": 513, "symmetry": "A", "area_percent_of_strongest": 18, "kinetic_energy_and_motion": "O 99%; stretches Ta–O"}, {"frequency_cm-1": 557, "symmetry": "A", "area_percent_of_strongest": 9, "kinetic_energy_and_motion": "O 96%; stretches Te–O"}, {"frequency_cm-1": 592, "symmetry": "A", "area_percent_of_strongest": 17, "kinetic_energy_and_motion": "O 97%; stretches Te–O"}, {"frequency_cm-1": 623, "symmetry": "A", "area_percent_of_strongest": 9, "kinetic_energy_and_motion": "O 98%; stretches Ta–O"}, {"frequency_cm-1": 629, "symmetry": "A", "area_percent_of_strongest": 10, "kinetic_energy_and_motion": "O 97%; stretches Ta–O and Te–O"}, {"frequency_cm-1": 659, "symmetry": "A", "area_percent_of_strongest": 21, "kinetic_energy_and_motion": "O 97%; stretches Ta–O"}, {"frequency_cm-1": 698, "symmetry": "A", "area_percent_of_strongest": 27, "kinetic_energy_and_motion": "O 96%; stretches Ta–O and Te–O"}, {"frequency_cm-1": 734, "symmetry": "A", "area_percent_of_strongest": 15, "kinetic_energy_and_motion": "O 96%; stretches Ta–O and Te–O"}, {"frequency_cm-1": 799, "symmetry": "A", "area_percent_of_strongest": 100, "kinetic_energy_and_motion": "O 97%; stretches Te–O and Ta–O"}, {"frequency_cm-1": 886, "symmetry": "A", "area_percent_of_strongest": 12, "kinetic_energy_and_motion": "O 99%; stretches Ta–O and Te–O"}, {"frequency_cm-1": 923, "symmetry": "A", "area_percent_of_strongest": 12, "kinetic_energy_and_motion": "O 98%; stretches Ta–O and Te–O"}], "optical_modes_by_where_symmetry_allows_them": {"Raman and infrared": "39A"}, "mean_electronic_permittivity": 5.14}, "ground_state": {"method": "r²SCAN", "program": "dft", "energy_above_hull_meV_per_atom": 64, "magnetic_order": "none"}, "notes_on_the_results": {"notes": ["In the vibration at 799 cm⁻¹, with the largest move of an atom taken as 0.1 Å, the first-order changes of length include −0.10 to +0.11 Å for Ta–O (1.83 to 2.14 Å long, and changing most at 1.97) and −0.10 to +0.10 Å for Te–O (1.87 to 2.23 Å long, and changing most at 1.88).", "For the three strongest lines, the sites with at least 15% of the kinetic energy are: O3 (19%), O4 (19%) and O1 (15%) in the A line at 799 cm⁻¹; Ta1 (31%), Te2 (24%) and Te1 (15%) in the A line at 103 cm⁻¹; Ta1 (24%) and O8 (17%) in the A line at 136 cm⁻¹. An element's sites are numbered in the structure's order.", "With a least direct gap of only 2.65 eV in r²SCAN, the Raman strengths are rough, and in our test a gap of 1.2 eV gave ZnO the wrong strongest line. They grow fast as a gap narrows, so any error in the gap shows in them, and a laser of 2.33 eV that is near the real gap, or above it, gives other strengths, by resonance.", "Polar modes are given at their transverse frequencies, with only the Raman area that is scattered within about 15 cm⁻¹ of those. Their longitudinal and oblique waves scatter at other frequencies, up to 948 cm⁻¹, and are left out of the lines, the total and the shares."]}, "run_times": {"this_property": ["r²SCAN DFPT Γ-point phonons, permittivity and Born charges with their ground state (14 atoms, 96 k-points, further k-points of its own for the field's response): 98 s on 16 vCPUs (Intel Xeon).", "r²SCAN DFPT Raman tensors and χ⁽²⁾ with their ground state (14 atoms, 60 k-points, 144-point k-mesh for the density and further k-points of its own for the field's response): 9.3 min on 16 vCPUs (Intel Xeon).", "Together these used 2.9 vCPU-hours."]}}